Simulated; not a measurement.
{"step": "Si3H8* + F* → SiH3SiH2SiH2* + HF*", "face": "hexagonal MoSi₂(10-11)", "about": "Part of a network of reactions for the thermal atomic layer deposition of MoSi2 on itself. The slab was cut from the crystal at rev-vdW-DF2's lattice (a = 4.612, c = 6.600 Å), and is 6.8 Å thick, with its lowest 45% of atoms held and Si outermost. In rev-vdW-DF2 it had the lowest surface energy, by only 0.7%, of 24 endings of 6 low-index faces that aren't polar, each in its smallest cell, at chemical potentials midway between those of the film's equilibria with its two neighbouring solids. In rev-vdW-DF2's tests of this slab with Cl, CO and an adatom, a finer k-mesh than the energies' moved an energy of adsorption by up to 0.02 eV (1.5%), a wider cell (where the site was the same) by 0.02 eV (1.3%), and more held layers by 0.03 eV (2.0%), where the percentages are of those energies' mean size. The solid MoSi2 of a cycle's reactions is the usual form, against which this one's static energy is +0.028 eV an atom in rev-vdW-DF2. The film is taken to be this form of the crystal, though it may grow in another, or be amorphous.", "method": "Plane-wave PAW DFT in our DFT code. rev-vdW-DF2 made the structures and vibrations, from starts that learned potentials proposed, and r²SCAN+rVV10, optB88-vdW and RPBE are single points on those structures. optB88-vdW is close kin to rev-vdW-DF2, so their agreement shows little, and RPBE has no dispersion, so it binds large fragments too weakly. A star marks what is adsorbed. Each fragment is alone in its cell on a clean face, where a film that grows is crowded and rough. Energies are electronic, with no zero-point energy unless they say so. The slab is Mo18Si42, with its lowest 27 atoms held, in a cell of 1.07 nm² by 27.5 Å, with a dipole correction. Its k-mesh is 2×2 shifted for structures and 3×3 for energies, which are extrapolated from a Gaussian smearing of 0.2 eV. Each energy had a search for lower electronic states. rev-vdW-DF2's also tested for a magnet, and the other methods have spin only where it found one. Wavenumbers are with the slab held still, so by the reduced mass the stretch of a bond to one of its atoms is too low, by up to about half where that atom is much the lighter. Reactants and products are each at their lowest found, and apart, from runs that aren't among those timed here. For a metal complex that any cycle doses, a whole silane, H2, O2, O3 and N2O, that is only among the forms in which it lands from the gas. Atoms count as bonded within 1.22 times the sum of their covalent radii plus 0.1 Å, and hollows of different stacking aren't told apart.", "search": "The learned potential PET-MAD began 18 scans and 40 guesses with the bonds half made, and refined the lowest, which it also tried at 24 other places. Another learned potential climbed from 32 copies of the lowest tops. DFT tried 3 of the lowest paths, and a lower one may exist. Moves between sites and conformers are taken to be faster than the step. One calculator jumped between all these structures, which is the likely cause of any warning on its trajectory's energy.", "known_errors": ["Against 15 barriers of small molecules on Ru, Rh, Ir and NiAl, derived from measurements (three are those of functionals that match molecular beams, one of them RPBE), the mean absolute error was 0.41 eV (46% of the mean size) in rev-vdW-DF2, 0.50 (55%) in r²SCAN+rVV10, 0.35 (39%) in optB88-vdW and 0.16 (18%) in RPBE. On average rev-vdW-DF2 put the 7 from the gas 0.56 eV (77%) too low, the 5 splittings on the surface 0.29 eV (31%) too low and the 3 recombinations 0.28 eV (22%) too high. In rev-vdW-DF2, 29 differences between them of over 0.2 eV (0.87 on average) were 58% off, and 86% had the right sign. So rev-vdW-DF2 missed our pass mark (0.2 eV and 25%, with differences under 50% off and 85% right in sign). RPBE met it. Trends between faces are barely tested. No measured case had a halogen, a precursor or a large ligand, or was on Mo or a silicide.", "A random 162 steps were searched again on PET-MAD alone, about three times as hard and from another seed. In rev-vdW-DF2 its top was over 0.1 eV lower (about 14% of a typical barrier) in 24, and that much higher in 11. Only 10 of the lower ones were converged saddles that lead to the products, and those were at most 0.5 eV lower.", "As a test of the program alone, VASP made r²SCAN+rVV10 single points on the same structures for 1099 steps of smaller fragments without spin. Its barriers differed from our DFT code's by a mean 0.004 eV (0.6% of their mean size), and by at most 0.03."], "outcome": "The top is a saddle that was converged on DFT's forces, with a negative curvature along its mode. DFT relaxations from its two sides gave the structures before and after it. Those could stop at 0.05 eV/Å, so either may be a shelf and no true minimum.", "top_above_the_reactants_eV": {"rev-vdW-DF2": 1.62, "r²SCAN+rVV10": 1.57, "optB88-vdW": 1.68, "RPBE": 1.83, "range": "0.26 eV, 16% of their mean size (0.11 eV without RPBE)"}, "reaction_energy_eV": {"rev-vdW-DF2": 0.21, "r²SCAN+rVV10": 0.15, "optB88-vdW": 0.52, "RPBE": 0.5, "range": "0.37 eV, 107% of their mean size (0.37 eV without RPBE)", "signs": "agree"}, "rates": {"about": "By transition-state theory, at kT/h over the highest in free energy of the top and the two sides, with no tunnelling, diffusion or count of equivalent paths. Where two fragments meet, a constant is per site, and is to be multiplied by both coverages. The adsorbate's atoms vibrate harmonically on a rigid slab, with imaginary modes and those under 50 cm⁻¹ raised to that, which understates the entropy of what is loosely bound.", "°C": [200, 300, 400], "forward": {"rev-vdW-DF2_zero_point_change_to_the_top_eV": -0.1, "rev-vdW-DF2_prefactor_over_the_top_at_300_°C_per_s": "1.0e+12", "log10_rate_constant_per_s": {"rev-vdW-DF2": [-4.2, -1.3, 0.7], "r²SCAN+rVV10": [-3.7, -0.9, 1.0], "optB88-vdW": [-4.9, -1.9, 0.2], "RPBE": [-6.5, -3.2, -0.9], "range": [2.8, 2.3, 1.9], "range_without_RPBE": [1.2, 1.0, 0.8]}}, "backward": {"rev-vdW-DF2_zero_point_change_to_the_top_eV": -0.06, "rev-vdW-DF2_prefactor_over_the_top_at_300_°C_per_s": "5.2e+12", "log10_rate_constant_per_s": {"rev-vdW-DF2": [-1.6, 0.9, 2.7], "r²SCAN+rVV10": [-1.8, 0.7, 2.5], "optB88-vdW": [1.0, 3.1, 4.5], "RPBE": [-0.9, 1.5, 3.2], "range": [2.8, 2.4, 2.0], "range_without_RPBE": [2.8, 2.4, 2.0]}}}, "in_rev-vdW-DF2": {"apart": {"Si3H8*": "no bond to the slab", "F*": "F to 1 Si", "HF*": "no bond to the slab", "SiH3SiH2SiH2*": "Si to 1 Si; Si to 1 Mo and 1 Si; H to 1 Mo and 1 Si; H to 1 Si"}, "along_the_path": {"before": {"eV_against_the_top_on_the_structures_mesh": -1.58, "parting_Si1–H4_Å": 1.5, "forming_H4–F12_Å": 2.87, "bonded": "F to 1 Mo and 1 Si"}, "top": {"eV_against_the_top_on_the_structures_mesh": 0.0, "parting_Si1–H4_Å": 1.77, "forming_H4–F12_Å": 1.28, "bonded": "Si to 1 Si; F to 1 Mo"}, "after": {"eV_against_the_top_on_the_structures_mesh": -0.33, "parting_Si1–H4_Å": 2.35, "forming_H4–F12_Å": 0.97, "bonded": "Si to 1 Si; F to 1 Mo"}}, "at_the_top": {"bonds_to_the_slab_Å": {"Si1–Si(s)": [2.58], "F12–Mo(s)": [2.17]}, "own_bonds_Å": {"Si1–H2": 1.5, "Si1–H3": 1.5, "Si1–H4": 1.77, "Si1–Si5": 2.36, "Si5–H6": 1.5, "Si5–H7": 1.5, "Si5–Si8": 2.35, "Si8–H9": 1.5, "Si8–H10": 1.5, "Si8–H11": 1.49}, "bader_charge_e": -0.49, "bader_charges_e": {"Si1": 1.44, "Si5": 1.31, "Si8": 2.0, "F12": -0.71}, "work_function_eV": {"clean": 5.07, "with_it": 4.55}, "d_band_centre_of_the_bonded_atoms_when_clean_eV": -0.1, "largest_move_of_a_slab_atom_Å": 1.11, "wavenumbers_cm-1": "883i 41 48 65 79 89 106 107 118 182 224 309 357 379 417 439 468 482 555 611 648 702 751 830 877 891 899 906 1062 2108 2109 2120 2125 2136 2150 2151", "structure_Å": "Si1 0.00 0.00 2.75; H2 0.20 1.17 3.66; H3 -1.44 -0.40 2.85; H4 0.79 0.71 1.34; Si5 1.41 -1.86 3.12; H6 2.47 -1.84 2.06; H7 2.07 -1.67 4.45; Si8 0.18 -3.87 3.12; H9 -0.65 -3.90 4.36; H10 1.10 -5.05 3.12; H11 -0.71 -3.94 1.92; F12 1.83 1.19 0.77; Si(s) -0.79 0.34 0.32; Mo(s) 2.32 2.02 -1.18"}}, "notes": ["Si3H8* is taken as it lands from the gas, with no full bond from its Si to the slab. A form with one may be much lower, and may be the one in which it lands on another face."], "doubts": ["Some of these results are doubtful; see the notes after them."], "notes_on_the_results": {"doubts": ["SiH3SiH2SiH2* is 0.17 eV higher in rev-vdW-DF2 in the lowest pose found with no bond past the usual limit.", "The top moves an atom of the slab by 1.11 Å, so it doesn't simply lie on the face as that was cut."]}, "run_times": ["a search for a fragment's poses with the learned potential PET-MAD (71 atoms): 670 s on 16 vCPUs (Intel Xeon).", "a search for a step's saddles with the learned potential PET-MAD (72 atoms): 3,030 s on 16 vCPUs (Intel Xeon).", "rev-vdW-DF2 search for a saddle and its ends in our DFT code, with the learned potential PET-MAD choosing the steps, 2 runs (72 atoms): 872 to 956 s each on 16 vCPUs (Intel Xeon).", "rev-vdW-DF2 relaxation of a slab in our DFT code (60 atoms): 35 s on 16 vCPUs (Intel Xeon).", "rev-vdW-DF2 single point on a slab in our DFT code, with a search for lower electronic states, 3 runs (60 to 72 atoms): 16 to 271 s each on 16 vCPUs (AMD EPYC, Intel Xeon).", "r²SCAN+rVV10 single point on a slab in our DFT code, with a search for lower electronic states, 2 runs (60 to 72 atoms): 78 to 185 s each on 16 vCPUs (AMD EPYC, Intel Xeon).", "optB88-vdW single point on a slab in our DFT code, with a search for lower electronic states, 2 runs (60 to 72 atoms): 36 to 60 s each on 16 vCPUs (AMD EPYC, Intel Xeon).", "RPBE single point on a slab in our DFT code, with a search for lower electronic states, 2 runs (60 to 72 atoms): 20 to 84 s each on 16 vCPUs (AMD EPYC, Intel Xeon).", "searches for saddles and their ends with a learned potential, and not DFT (72 atoms): 25 s on one shared H100.", "rev-vdW-DF2 force constants of an adsorbate by finite differences in our DFT code, 2 runs (72 atoms): 276 to 298 s each on 16 vCPUs (AMD EPYC)."]}